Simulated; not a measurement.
{"formula": "K2Li3GaO4", "space_group": "P2_1/c", "property": "orbital make-up of the electronic states", "method": {"name": "r²SCAN, with Löwdin's projections of the states", "program": "our DFT code", "known_error": "In our tests on 61 crystals, our DFT code and VASP agreed within 0.05 eV on a centre and 1 point on a share nine times in ten, but another choice of orbitals often changes a share by 10 to 60% of itself, and typically moves a centre by 0.1 eV, or by 0.3 for an early metal's d and 0.7 for a metal's p."}, "notes": ["Our DFT code projects the states on free atoms' orbitals, made orthogonal by Löwdin's method, and our own script averages over energy, so counts and shares are approximate.", "A shell's centre is the mean energy of the middle 80% of its filled states, over all its element's atoms, and its marks are the means around their 10% and 90% points. Its count includes its share of the bonds, so a formally empty shell has one too.", "What a shell has below the lowest energy that is counted, as in the 2s bands of N, O and F, is left out, so its count can be short.", "Energies are from the valence-band top, and states are counted down to −12 eV, or −17 for K 3p and Ga 4s. A shell may have gaps between its marks, so its centre is a mean and needn't be a level. Weight in a distant band can pull a mark far out, and the centre too.", "The shares of the highest filled and the lowest empty state are means over any states that are degenerate with them. Those within 0.3 eV can differ, since a flatter band nearby can outweigh that state.", "The remaining notes are on the crystal's structure and ground state.", "The gap in r²SCAN is typically 20 to 30% too narrow, by our tests."], "caution": "Some of these results are doubtful; see the notes after them.", "structure": {"cell": {"a": 5.513, "b": 8.754, "c": 10.902, "beta": 111.55}, "sites": [["K", "4e", 0.2031, 0.0076, 0.3612], ["K", "4e", 0.2192, 0.2254, 0.6077], ["Li", "4e", 0.1185, 0.738, 0.7013], ["Li", "4e", 0.1269, 0.009, 0.9297], ["Li", "4e", 0.4068, 0.5363, 0.2968], ["Ga", "4e", 0.3983, 0.7112, 0.5634], ["O", "4e", 0.2425, 0.5509, 0.6233], ["O", "4e", 0.2466, 0.1773, 0.8572], ["O", "4e", 0.2673, 0.6895, 0.3809], ["O", "4e", 0.2818, 0.6089, 0.1146]], "relaxed_in": "r²SCAN", "starting_structure": "a calculated one from the Materials Project"}, "values": {"filled_shells": {"K 3p": {"electrons_per_atom": 5.9, "centre_eV": -12.4, "lower_mark_eV": -12.7, "upper_mark_eV": -12.0}, "Ga 4s": {"electrons_per_atom": 0.5, "centre_eV": -4.47, "lower_mark_eV": -5.2, "upper_mark_eV": -4.4}, "Ga 4p": {"electrons_per_atom": 0.8, "centre_eV": -2.36, "lower_mark_eV": -2.7, "upper_mark_eV": -1.7}, "O 2p": {"electrons_per_atom": 5.3, "centre_eV": -1.16, "lower_mark_eV": -3.1, "upper_mark_eV": -0.3}}, "shares_within_0.3_eV_of_the_valence_band_top_percent": {"O 2p": 96, "the rest": 3}, "shares_within_0.3_eV_of_the_conduction_band_bottom_percent": {"O 2p": 8, "Ga 4s": 6, "Ga 4p": 2, "the rest": 84}, "shares_of_the_highest_filled_state_percent": {"O 2p": 97, "the rest": 3}, "shares_of_the_lowest_empty_state_percent": {"O 2p": 6, "Ga 4s": 6, "Ga 4p": 2, "the rest": 87}}, "ground_state": {"method": "r²SCAN", "program": "our DFT code", "energy_above_hull_meV_per_atom": 0, "magnetic_order": "none"}, "notes_on_the_results": {"notes": ["The highest energy at which K 3p holds most of the states is −12.10 eV, with no empty range between that and the next filled states.", "The rest of the states lies in shells that aren't named, such as most elements' outer s, or in no orbital, as between the atoms. At the conduction-band bottom it is so large that the named shells are a poor description. Most metals' empty p shells aren't projected on, so their neighbours' counts and shares take in part of that weight."]}, "run_times": {"this_property": ["Our DFT code, r²SCAN single point with density of states (40 atoms, 45 k-points, 420-point k-mesh for the density of states): 86 s on 16 vCPUs (AMD EPYC)."]}}